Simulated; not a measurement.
{"material": "Ce(001) on TiO₂-ended BaTiO₃(001) (cubic perovskite structure)", "family": "metal films on ceramics with which they would react", "design": {"metal": "Ce(001)", "substrate": "BaTiO3(001):TiO2"}, "interface": "Ce(001) on TiO₂-ended BaTiO₃(001) (cubic perovskite structure)", "metal_structure": "fcc", "model": "A clean film on a clean face, at 0 K. It is strained to a common cell with at least six of its atoms to a layer, and never to a smaller one or a multiple of that, even where the two lattices match, so it usually meets the face at many different sites. The work of adhesion is the work to part them, or twice the metal's surface energy if that is less. The contact angle follows from it by the Young–Dupré equation.", "method": "r²SCAN+rVV10 with PAW at 450 eV, in the DFT code. The learned potential PET-MAD searched for the face's reconstruction and the film's placing, and DFT relaxed the lowest that it found, with the ceramic's lower half held and the film's outer layers rigid. There is no dipole correction. Each material's crystal and surface energy, and an insulator's band edges, were calculated once beforehand, and aren't among this design's timed runs.", "check_against_measurements": {"summary": "This method failed its check. On 45 pairs that would react, changes in the work of adhesion were 1.3 J/m² from those of liquid drops, mostly read at second hand, where 0.45 was allowed and predicting none gives 0.94. Under half of the large changes had the right sign. The drops' works were divided by 0.78, for temperature. A real drop lies on the products of its reaction, while this film lies on the unreacted crystal. The angle was not scored, and the height and any barrier are unchecked.", "properties": {}}, "warnings": ["A barrier below about 1 eV may be no barrier at all, since r²SCAN's Fermi level stops near its own conduction edge, which lies up to 0.8 eV below HSE06's.", "There is no Hubbard U, and no spin unless the metal is a magnet, so electrons that pass to the oxide's cations are poorly described."], "caution": "Some of these results are doubtful; see the notes after them.", "work_of_adhesion_J_per_m2": 2.76, "work_to_part_J_per_m2": 2.76, "work_to_part_before_sides_relax_J_per_m2": 4.4, "work_to_part_by_PET_MAD_J_per_m2": 2.81, "given_back_as_sides_relax_J_per_m2": {"film": 0.96, "ceramic": 0.69}, "contact_angle_degrees": 28, "metal_surface_energy_J_per_m2": 1.46, "ceramic_surface_energy_mean_of_both_faces_J_per_m2": 1.28, "first_layer_above_highest_ceramic_atom_angstrom": 2.04, "first_layer_to_nearest_ceramic_atom": {"Ce–Ba": {"least_angstrom": 3.78, "mean_angstrom": 4.65, "film_atoms": 8, "film_atoms_near_the_least": 5, "near_means_within_angstrom": 0.35}, "Ce–O": {"least_angstrom": 2.4, "mean_angstrom": 2.86, "film_atoms": 8, "film_atoms_near_the_least": 5, "near_means_within_angstrom": 0.35}, "Ce–Ti": {"least_angstrom": 3.16, "mean_angstrom": 3.44, "film_atoms": 8, "film_atoms_near_the_least": 5, "near_means_within_angstrom": 0.35}}, "in_the_top_angstrom_of_a_cell_of_the_bare_face": "2 O and 1 Ti", "area_angstrom2": 79.3, "film_principal_strains": [-0.0364, -0.0364], "angle_as_laid_between_film_shortest_in_plane_bond_and_face_shortest_repeat_degrees": 18.4, "k_mesh": [3, 3, 1], "electron_barrier_with_HSE06_edges_eV": -0.21, "ceramic_HSE06_gap_on_its_mesh_eV": 3.25, "barrier_range_over_the_middle_atoms_eV": 0.87, "barrier_definition": "The bulk's HSE06 conduction edge, lined up on the electrostatic potential at the slab's middle atoms, less the slab's r²SCAN+rVV10 Fermi level. The range is the span of those atoms' line-ups. That span is between single sites of a thin, relaxed slab, and isn't the mean's error. In 173 test designs the innermost atoms alone moved the mean by at most about 0.25 eV.", "bulk_HSE06_and_r2SCAN_edges_seconds_on_16_CPUs": 14, "structure_relaxed_by_PET_MAD": {"cell_angstrom": [[3.982, 7.965, 0.0], [-7.965, 3.982, 0.0], [0.0, 0.0, 31.099]], "elements": ["Ba", "Ba", "Ba", "Ba", "Ba", "O", "O", "O", "O", "O", "Ti", "Ti", "Ti", "Ti", "Ti", "O", "O", "O", "O", "O", "O", "O", "O", "O", "O", "Ba", "Ba", "Ba", "Ba", "Ba", "O", "O", "O", "O", "O", "Ti", "Ti", "Ti", "Ti", "Ti", "O", "O", "O", "O", "O", "O", "O", "O", "O", "O", "Ba", "Ba", "Ba", "Ba", "Ba", "O", "O", "O", "O", "O", "Ti", "Ti", "Ti", "Ti", "Ti", "O", "O", "O", "O", "O", "O", "O", "O", "O", "O", "Ce", "Ce", "Ce", "Ce", "Ce", "Ce", "Ce", "Ce", "Ce", "Ce", "Ce", "Ce", "Ce", "Ce", "Ce", "Ce", "Ce", "Ce", "Ce", "Ce", "Ce", "Ce", "Ce", "Ce", "Ce", "Ce", "Ce", "Ce", "Ce", "Ce", "Ce", "Ce"], "positions_angstrom": [[-3.976, 3.989, 5.522], [-3.976, 7.972, 5.522], [-7.959, 3.989, 5.522], [0.006, 3.989, 5.522], [0.006, 7.972, 5.522], [-1.995, 5.97, 5.5], [-1.995, 9.952, 5.5], [-5.978, 5.97, 5.5], [1.987, 5.97, 5.5], [-1.995, 1.987, 5.5], [-1.978, 5.988, 7.386], [-1.978, 9.97, 7.386], [-5.96, 5.988, 7.386], [2.004, 5.988, 7.386], [-1.978, 2.006, 7.386], [-3.99, 5.969, 7.413], [-3.99, 9.952, 7.413], [-0.008, 1.987, 7.413], [-0.008, 5.969, 7.413], [-0.008, 9.952, 7.413], [-1.995, 3.974, 7.413], [-1.995, 7.957, 7.413], [-5.978, 3.974, 7.413], [-5.978, 7.957, 7.413], [1.987, 7.957, 7.413], [-3.982, 3.982, 9.457], [-3.982, 7.965, 9.457], [0.0, 0.0, 9.457], [-0.0, 3.982, 9.457], [-0.0, 7.965, 9.457], [-1.991, 5.974, 9.457], [-1.991, 9.956, 9.457], [-5.974, 5.974, 9.457], [1.991, 5.974, 9.457], [-1.991, 1.991, 9.457], [-1.998, 5.967, 11.359], [-2.003, 9.947, 11.4], [-5.979, 5.972, 11.343], [1.985, 5.972, 11.389], [-2.003, 1.985, 11.372], [-3.98, 5.977, 11.488], [-3.983, 9.957, 11.479], [0.031, 1.996, 11.492], [-0.01, 5.971, 11.49], [-3.959, 1.993, 11.48], [-1.984, 3.991, 11.484], [-1.99, 7.959, 11.485], [-5.963, 4.005, 11.487], [1.996, 3.977, 11.49], [1.999, 7.97, 11.481], [-3.983, 3.974, 13.394], [-3.988, 7.98, 13.403], [-3.967, 11.944, 13.389], [0.007, 3.986, 13.412], [-0.009, 7.964, 13.394], [-2.035, 5.961, 13.598], [-1.99, 9.964, 13.48], [-5.928, 5.992, 13.661], [1.972, 5.969, 13.529], [-1.946, 2.0, 13.523], [-2.024, 5.971, 15.473], [-1.985, 9.951, 15.423], [-5.931, 5.973, 15.519], [1.946, 6.006, 15.454], [-1.958, 1.968, 15.398], [-3.972, 5.952, 15.888], [-3.994, 9.972, 15.567], [0.021, 2.009, 15.74], [-0.039, 6.002, 15.666], [-3.953, 1.951, 15.52], [-1.996, 3.954, 15.668], [-2.02, 7.978, 15.603], [-5.986, 3.975, 15.651], [1.962, 4.008, 15.725], [1.991, 7.981, 15.602], [-3.992, 11.897, 17.152], [-1.265, 10.059, 19.052], [-7.945, 15.615, 17.203], [-6.004, 10.723, 19.129], [-3.998, 8.235, 17.221], [0.48, 14.029, 18.71], [-8.06, 11.953, 17.201], [-3.997, 15.968, 17.269], [-1.936, 13.745, 19.734], [0.14, 11.405, 20.959], [-4.788, 16.559, 19.805], [-5.459, 13.868, 19.884], [-3.706, 10.681, 20.575], [-2.848, 7.405, 20.952], [-7.781, 11.976, 20.822], [-6.161, 8.377, 20.678], [-2.706, 12.396, 23.288], [-1.711, 9.41, 23.288], [-6.689, 14.388, 23.288], [-5.693, 11.401, 23.288], [-4.698, 8.414, 23.288], [0.28, 13.392, 23.288], [-8.68, 10.405, 23.288], [-3.702, 15.383, 23.288], [-1.711, 14.388, 25.599], [-0.715, 11.401, 25.599], [-5.693, 16.379, 25.599], [-4.698, 13.392, 25.599], [-3.702, 10.405, 25.599], [-2.707, 7.418, 25.599], [-7.685, 12.396, 25.599], [-6.689, 9.41, 25.599]]}, "structure_relaxed_by_DFT": {"cell_angstrom": [[3.982, 7.965, 0.0], [-7.965, 3.982, 0.0], [0.0, 0.0, 31.099]], "elements": ["Ba", "Ba", "Ba", "Ba", "Ba", "O", "O", "O", "O", "O", "Ti", "Ti", "Ti", "Ti", "Ti", "O", "O", "O", "O", "O", "O", "O", "O", "O", "O", "Ba", "Ba", "Ba", "Ba", "Ba", "O", "O", "O", "O", "O", "Ti", "Ti", "Ti", "Ti", "Ti", "O", "O", "O", "O", "O", "O", "O", "O", "O", "O", "Ba", "Ba", "Ba", "Ba", "Ba", "O", "O", "O", "O", "O", "Ti", "Ti", "Ti", "Ti", "Ti", "O", "O", "O", "O", "O", "O", "O", "O", "O", "O", "Ce", "Ce", "Ce", "Ce", "Ce", "Ce", "Ce", "Ce", "Ce", "Ce", "Ce", "Ce", "Ce", "Ce", "Ce", "Ce", "Ce", "Ce", "Ce", "Ce", "Ce", "Ce", "Ce", "Ce", "Ce", "Ce", "Ce", "Ce", "Ce", "Ce", "Ce", "Ce"], "positions_angstrom": [[-3.976, 3.989, 5.522], [-3.976, 7.972, 5.522], [-7.959, 3.989, 5.522], [0.006, 3.989, 5.522], [0.006, 7.972, 5.522], [-1.995, 5.97, 5.5], [-1.995, 9.952, 5.5], [-5.978, 5.97, 5.5], [1.987, 5.97, 5.5], [-1.995, 1.987, 5.5], [-1.978, 5.988, 7.386], [-1.978, 9.97, 7.386], [-5.96, 5.988, 7.386], [2.004, 5.988, 7.386], [-1.978, 2.006, 7.386], [-3.99, 5.969, 7.413], [-3.99, 9.952, 7.413], [-0.008, 1.987, 7.413], [-0.008, 5.969, 7.413], [-0.008, 9.952, 7.413], [-1.995, 3.974, 7.413], [-1.995, 7.957, 7.413], [-5.978, 3.974, 7.413], [-5.978, 7.957, 7.413], [1.987, 7.957, 7.413], [-3.982, 3.982, 9.457], [-3.982, 7.965, 9.457], [0.0, 0.0, 9.457], [0.0, 3.982, 9.457], [0.0, 7.965, 9.457], [-1.991, 5.974, 9.457], [-1.991, 9.956, 9.457], [-5.974, 5.974, 9.457], [1.991, 5.974, 9.457], [-1.991, 1.991, 9.457], [-1.993, 5.97, 11.363], [-1.992, 9.95, 11.393], [-5.974, 5.976, 11.349], [1.994, 5.975, 11.39], [-1.995, 1.987, 11.374], [-3.991, 5.973, 11.486], [-3.986, 9.954, 11.474], [0.018, 1.991, 11.484], [-0.02, 5.969, 11.483], [-3.971, 1.988, 11.478], [-1.993, 3.987, 11.482], [-1.997, 7.958, 11.482], [-5.97, 3.992, 11.487], [1.99, 3.973, 11.484], [1.992, 7.963, 11.481], [-3.987, 3.968, 13.372], [-3.987, 7.979, 13.375], [-3.967, 11.935, 13.365], [-0.001, 3.99, 13.378], [-0.011, 7.954, 13.371], [-2.044, 5.975, 13.595], [-1.988, 9.95, 13.512], [-5.949, 5.991, 13.639], [1.974, 5.961, 13.521], [-1.952, 1.998, 13.515], [-2.044, 5.959, 15.468], [-1.988, 9.928, 15.439], [-5.935, 5.963, 15.494], [1.956, 5.985, 15.436], [-1.971, 1.968, 15.386], [-3.991, 5.959, 15.844], [-3.995, 9.938, 15.582], [0.013, 2.02, 15.73], [-0.048, 5.95, 15.613], [-3.949, 1.917, 15.55], [-2.033, 3.952, 15.657], [-2.005, 7.962, 15.706], [-5.998, 3.971, 15.651], [1.972, 3.998, 15.761], [2.023, 7.969, 15.581], [-3.989, 11.926, 17.14], [-1.413, 10.261, 19.139], [-7.98, 15.625, 17.208], [-6.265, 10.801, 19.11], [-4.02, 8.203, 17.235], [0.25, 13.968, 18.834], [-7.94, 11.868, 17.186], [-4.02, 15.955, 17.223], [-2.174, 13.746, 19.88], [0.014, 11.473, 21.039], [-4.813, 16.645, 19.813], [-5.638, 13.951, 19.794], [-3.919, 10.466, 20.546], [-2.732, 7.284, 21.004], [-7.646, 12.092, 20.984], [-6.217, 8.435, 20.773], [-2.68, 12.455, 23.265], [-1.684, 9.468, 23.265], [-6.662, 14.446, 23.265], [-5.667, 11.459, 23.265], [-4.671, 8.472, 23.265], [0.307, 13.45, 23.265], [-8.653, 10.464, 23.265], [-3.675, 15.442, 23.265], [-1.684, 14.446, 25.575], [-0.689, 11.459, 25.575], [-5.667, 16.437, 25.575], [-4.671, 13.45, 25.575], [-3.676, 10.464, 25.575], [-2.68, 7.477, 25.575], [-7.658, 12.455, 25.575], [-6.662, 9.468, 25.575]]}, "notes_on_the_results": {"known_limit": "The work to part is the strained film's, while the metal's surface energy is the unstrained one. The contact angle, the cap on the work of adhesion and any interface energy therefore mix the two, and may be biased where the strain changes the film's area by over 5%, as it does in this cell. The size of that bias wasn't calculated. The size of a negative barrier is unsure. Such a value says only that this method finds no barrier, with r²SCAN+rVV10's Fermi level above even HSE06's bulk conduction edge. Electrons can then enter the ceramic and bend its bands over 1 to 3 nm, so the value depends on the depth at which it's read, which here is the middle of a thin slab. On TiO₂ and titanates, and less so on NaTaO₃ and WO₃, a negative value may come more from the line-up than from bending, as it depends on which atoms place the edge. Which atoms place the edge correctly wasn't established.", "warnings": ["The first layer's atoms have moved sideways against one another by 1.0 Å in rms, so that layer has turned or rearranged under the rest of the film, and the results are for that structure. In PET-MAD this placing takes 2.81 J/m² to part, against a median of 2.59 for all 16.", "The ceramic's top, from which the height is taken, is at its highest O, and 0.40 Å above the bare face's. Of the atoms in its outer 1 Å, 10 of 10 O have risen by 0.11 to 0.40 Å and 4 of 5 Ti have risen by 0.12 to 0.18 Å. The rest have kept their heights within 0.1 Å.", "The ceramic itself would cleave for less than the work of adhesion, at 2.55 J/m².", "In every placing that PET-MAD tried, some atom left its layer, so this interface is not abrupt.", "By PET-MAD's energies of known phases, these two would react, by 0.14 eV an atom. This is their contact before any new phase has grown."]}, "run_times": ["search of a film's placings with PET-MAD (107 atoms): 146 s on 16 vCPUs (Intel Xeon).", "r²SCAN+rVV10 relaxation of a slab, 7 runs (32 to 107 atoms): 1,059 to 5,785 s each on 16 vCPUs (AMD EPYC, Intel Xeon).", "r²SCAN+rVV10 relaxation of a slab, 2 runs (75 atoms): 269 to 2,072 s each on 16 vCPUs (Intel Xeon).", "r²SCAN+rVV10 levels of a slab (107 atoms): 2,506 s on 16 vCPUs (Intel Xeon)."]}